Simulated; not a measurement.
{"conductor": "Re (hcp)", "boundary": "(21-32) twin boundary", "disorientation_deg": 49, "series": ["The resistance of grain boundaries in Re (hcp): twins by 180° about the boundary's normal", "The resistance of the (21-32) twin boundary in hcp conductors"], "method": "Landauer transmission at zero bias between two semi-infinite perfect crystals, from plane-wave PAW DFT in our DFT code, in r²SCAN, PBEsol, LAK (the meta-GGA of Lebeda, Aschebrock and Kümmel) and PBEsol+SOC (with spin–orbit coupling), all on one structure. The junction's potential comes from a slab of 116 atoms, with about 15 Å or more of each crystal, k-points that span 38 Å or more, a Gaussian smearing of 0.1 eV and no search for lower electronic states. Each crystal's potential comes from a bulk run of its own. The plane waves fade out smoothly around 420 eV in r²SCAN, 330 eV in PBEsol, 570 eV in LAK and 330 eV in PBEsol+SOC. The conductance per area, G, is averaged over the electrons' energies at 300 K, with the atoms at rest, and is summed over 890 inequivalent k-points in r²SCAN, which the program refined. With G₁ and G₂ the perfect crystals' ballistic conductances, the specific resistance is 1/G − (1/G₁ + 1/G₂)/2, a formula that takes the arriving electrons' directions to be randomised. 1 fΩ m² is 10⁻¹⁵ Ω m². In r²SCAN, PBEsol, LAK and PBEsol+SOC we left out the program's second self-consistent run, at 300 K and on refined k-points.", "structure_found_by": "The clean boundary is flat, ordered and at 0 K. 783 trials on interatomic potentials, ranked by the learned potential PET-MAD, proposed its forms. r²SCAN relaxed the best in a periodic bicrystal, whose boundaries are about 13 Å apart, and this is the lowest that ended soundly, or the simplest that ties with it. It was then set between two perfect crystals at r²SCAN's lattice, which were held at the offset of that bicrystal's grains, and r²SCAN relaxed the 19 Å between them again, in a slab with about 7 Å or more of each.", "tests": "On 15 ordered grain boundaries in 11 conductors, 25 Å of each crystal in the slab changed the resistance by at most 0.5%. Relaxing a region about 10 Å thicker around each of those boundaries changed its resistance by at most 2%. As a second code, SIESTA with TBtrans repeated 200 of our smaller ordered boundaries in PBEsol, on the same structures and by the same formula. Of those, 95 had a guest, and 183 were drawn at random. It gave no result on 2 more. Our DFT code's whole resistance differed from SIESTA's by a median 1.3%, and by at most 20%.", "lab_check": "This method missed its lab check. As a share of what measured polycrystals show for each boundary crossed, which is itself uncertain by up to twofold, the median resistance of clean coincidence boundaries was about 90% in Al, 20% in Cu and 20% in Ni. Against less certain measurements it was about 50% in Au and 80% in Mo. Aluminium's coherent twin resisted 9 times as much as in its one measurement, in each of two programs. Earlier studies by this method missed too, as real boundaries in bulk metals resisted more than the calculated ones.", "results": {"r²SCAN": {"specific_resistance_fOhm_m2": 1.22, "conductance_per_fOhm_m2": 0.4823, "perfect_crystal's_ballistic_conductance_per_fOhm_m2": 1.17, "percent_of_channels_reflected": 58.9, "program's_estimate_of_the_k_sum's_error_in_the_conductance_percent": 0.7}, "PBEsol": {"specific_resistance_fOhm_m2": 1.16, "conductance_per_fOhm_m2": 0.5045, "perfect_crystal's_ballistic_conductance_per_fOhm_m2": 1.21, "percent_of_channels_reflected": 58.3, "program's_estimate_of_the_k_sum's_error_in_the_conductance_percent": 0.7}, "LAK": {"specific_resistance_fOhm_m2": 1.4, "conductance_per_fOhm_m2": 0.432, "perfect_crystal's_ballistic_conductance_per_fOhm_m2": 1.09, "percent_of_channels_reflected": 60.5, "program's_estimate_of_the_k_sum's_error_in_the_conductance_percent": 0.7}, "PBEsol+SOC": {"specific_resistance_fOhm_m2": 1.44, "conductance_per_fOhm_m2": 0.4039, "perfect_crystal's_ballistic_conductance_per_fOhm_m2": 0.964, "percent_of_channels_reflected": 58.1, "program's_estimate_of_the_k_sum's_error_in_the_conductance_percent": 0.9}}, "range_across_methods_as_percent_of_their_mean": 21.8, "resistivity_that_one_such_boundary_across_a_line_every_10_nm_would_add_uOhm_cm": {"r²SCAN": 12.2, "PBEsol": 11.6, "LAK": 14.0, "PBEsol+SOC": 14.4}, "copper_calculated_likewise": {"boundary": "Σ5 (210)[001] symmetric tilt boundary", "specific_resistance_fOhm_m2": {"r²SCAN": 0.142, "PBEsol": 0.14, "LAK": 0.146}, "this_boundary's_over_that": {"r²SCAN": 8.6, "PBEsol": 8.3, "LAK": 9.6}}, "the_boundary": {"about": "In r²SCAN, for the clean boundary in the periodic bicrystal. A bond joins atoms within 3.32 Å. An atom is disturbed if its neighbours lie, as a root mean square, over a tenth of the shortest bond from their places in either grain.", "lattice_constants_A": [2.758, 2.758, 4.462], "energy_J_m2": 1.503, "excess_volume_A3_per_A2": 0.21, "repeat's_area_A2": 35.1, "the_boundary's_plane_is": "a glide plane", "disturbed_atoms_per_nm2": 39.9, "net_bonds_missing_per_nm2": 5.7, "shortest_distances_A": {"bicrystal": {"Re–Re": 2.51}, "bulk": {"Re–Re": 2.74}}}, "its_electrons": {"method": "r²SCAN", "percent_reflected_at_0.15_eV_below_the_Fermi_level_at_it_and_0.15_eV_above": [62, 58, 60], "least_and_most_Bader_charge_e": {"between_the_crystals": {"Re": [-0.09, 0.03]}, "in_the_lower_crystal": {"Re": 0.0}}}, "structure": {"repeat_in_the_plane_A": [[5.2457, 0.0, 0.0], [2.345, 6.6964, 0.0]], "lower_crystal": {"fills_the_heights_below_A": 3.451, "vectors_A": [[5.2457, 0.0, 0.0], [2.345, 6.6964, 0.0], [-0.7252, 2.5262, 0.8369]], "atoms_A": [["Re", 1.172, 3.632, 6.659], ["Re", 3.795, 3.064, 6.101]]}, "atoms_between_A": [["Re", 3.081, 2.181, 3.598], ["Re", 5.697, 2.753, 4.143], ["Re", 2.368, 4.715, 4.422], ["Re", 4.956, 5.267, 4.994], ["Re", 4.535, 0.536, 5.255], ["Re", 1.884, 1.085, 5.821], ["Re", 3.8, 3.056, 6.111], ["Re", 6.443, 3.643, 6.637], ["Re", 3.062, 5.593, 6.964], ["Re", 5.704, 6.18, 7.523], ["Re", 5.281, 1.428, 7.787], ["Re", 2.589, 1.96, 8.306], ["Re", 4.597, 3.985, 8.562], ["Re", 1.878, 4.52, 9.18], ["Re", 3.828, 6.475, 9.521], ["Re", 4.097, 0.319, 10.062], ["Re", 5.882, 2.212, 10.401], ["Re", 3.351, 2.87, 10.576], ["Re", 5.313, 4.834, 11.085], ["Re", 2.746, 5.426, 11.786], ["Re", 2.502, 0.708, 12.178], ["Re", 1.604, 3.121, 12.614], ["Re", 4.227, 3.121, 12.908], ["Re", 5.125, 0.708, 13.343], ["Re", 5.368, 5.426, 13.736], ["Re", 2.69, 4.834, 14.437], ["Re", 5.974, 2.87, 14.946], ["Re", 3.259, 2.212, 15.121], ["Re", 1.474, 0.319, 15.46], ["Re", 6.451, 6.475, 16.001], ["Re", 4.501, 4.52, 16.342], ["Re", 1.974, 3.985, 16.96], ["Re", 5.212, 1.96, 17.216], ["Re", 2.659, 1.428, 17.735], ["Re", 3.081, 6.18, 17.999], ["Re", 5.685, 5.593, 18.558], ["Re", 3.821, 3.643, 18.885], ["Re", 1.177, 3.056, 19.41], ["Re", 4.507, 1.085, 19.7], ["Re", 1.913, 0.536, 20.266], ["Re", 2.333, 5.267, 20.528], ["Re", 4.991, 4.715, 21.1], ["Re", 3.074, 2.753, 21.378], ["Re", 5.704, 2.181, 21.924]], "upper_crystal": {"fills_the_heights_above_A": 22.07, "vectors_A": [[-5.2457, 0.0, 0.0], [-2.345, -6.6964, 0.0], [0.7252, -2.5262, 0.8369]], "atoms_A": [["Re", 6.418, 3.064, 19.42], ["Re", 3.795, 3.632, 18.862]]}}, "run_times": ["r²SCAN relaxation between two leads, in our DFT code (78 atoms): 102 s on 32 vCPUs (AMD EPYC).", "r²SCAN transmission in our DFT code (116 atoms): 992 s on 32 vCPUs (AMD EPYC).", "PBEsol transmission in our DFT code (116 atoms): 2,002 s on 32 vCPUs (AMD EPYC 9755).", "LAK transmission in our DFT code (116 atoms): 1,759 s on 32 vCPUs (Intel Xeon).", "PBEsol+SOC transmission in our DFT code (116 atoms): 498 s on one H100."]}